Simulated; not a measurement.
{"formula": "GaP", "crystal": "GaP", "space_group": "F-43m", "property": "how much a point defect lowers the lattice thermal conductivity", "of": {"defect": "Zn on Ga's site", "site": "4a (0, 0, 0)", "charge": -1, "unpaired_electrons": 0, "guest's_distance_from_that_site_in_r²SCAN_Å": 0.0, "masses_amu": {"Zn": 65.4, "Ga": 69.7}, "1e20_per_cm3_as_percent_of_the_atoms": 0.2}, "series": ["Defects on Ga's site in GaP, at a charge of −1, as scatterers of heat", "Zn on Ga's site in GaP, at each charge, as a scatterer of heat", "Zn on Ga's site in different crystals, at a charge of −1, as a scatterer of heat"], "method": {"programs": "VASP 6.6.1 for the forces, phono3py 4.13 for three-phonon scattering and the Boltzmann equation, FourPhonon 1.3 for four-phonon scattering, and our own scripts for the sum over the three lowest branches, isotope scattering (by Tamura's formula), relaxations, force constants and T-matrix", "steps": ["The defect's spin and starting structure were taken from a separate search of ours in VASP, among several structures. By that search's energies in r²SCAN, set against HSE06's band edges, this is its stable charge for Fermi levels from 0.06 to 2.26 eV above the valence-band top, in a gap of 2.26 eV.", "It was relaxed in r²SCAN in supercells of 64 and 216 sites, and from r²SCAN's structure in HSE06 and in PBEsol in 64, each at that method's own lattice constants, in a uniform background charge. Since one k-point can distort a defect in the small supercell, r²SCAN relaxed it there with 4 symmetric ones, and the force that one alone then leaves was taken out of the other two methods' relaxations. Its distances and stretching constants are given for the large supercell in r²SCAN, and for the small one in the other two.", "In each of those, force constants were calculated for the guest and its first neighbours, and for any far-moved or spin-bearing atoms and their neighbours, by moves of ±0.02 Å, with symmetry used for equivalent atoms. In r²SCAN's small supercell that was done for the nearest 17 atoms, out to about the second neighbours, and every method takes the outer ones' part from there. HSE06 and PBEsol take the change from the small supercell to the large one from r²SCAN. Further out, to about 11 Å, the change in the force constants comes from the defect's strain and the pure crystal's third-order constants.", "Each phonon's rate of scattering is the T-matrix's, which holds to all orders for one defect in an endless crystal (after Mingo and others, 2010). It's averaged over the defect's orientations, multiplied by the concentration, and added to the phonon's other rates. A rate that is given for a frequency is a weighted mean over the phonons within about 12% of it, each scaled to it as the fourth power (or within about 20% and as the square, for the pure crystal's). So near a sharp resonance it can be far from the rate at that very frequency. Mass and bonds interfere, so their separate parts don't add up to the whole. A resonance here is a frequency at which one scattering channel's phase shift rises through an odd multiple of π/2, where that channel scatters as strongly as it can. It may be sharp or very broad, and is counted only if the shift goes on by at least 0.1π before it falls back. The shifts are found with the crystal's spectrum smoothed over about 0.2% of its highest frequency, so a resonance that needs a sharper feature of that spectrum, such as a flat band's edge, isn't counted. In 200 tests on coarser grids of frequencies and wavevectors, 96% gave the same result within 3%. In the others the lowest resonance moved by up to 60%, or was found on only one grid.", "The pure crystal was relaxed in each method, at 0 K and with no thermal expansion. HSE06's was relaxed in r²SCAN with the hybrid's change in the forces and stress added, as found in a supercell of 64 atoms.", "Its harmonic force constants come from moving each atom by ±0.02 Å, in r²SCAN in a supercell of 216 atoms. HSE06's and PBEsol's are those, plus the method's own difference from r²SCAN in 64 atoms. Each supercell has one k-point, away from Γ, and a cutoff of 420 eV. The host's Ga has its d shell in the PAW core. The dipoles' long-range part has VASP's Born charges in PBEsol, and the electronic permittivity in r²SCAN from our DFT code. It's multiplied by 1.02 in HSE06 and 0.89 in PBEsol, as fitted to their distant force constants.", "Its third- and fourth-order constants were fitted to the forces in small, randomly shaken supercells, in r²SCAN and in PBEsol. HSE06 has no fit of its own. It takes r²SCAN's, with the third order multiplied by 1.01, the ratio of the two methods' cubic forces in one shaken supercell.", "The conductivity is the lattice's alone, with three-phonon, four-phonon and natural isotope scattering, and is a mean over directions unless one is named. Relaxation times were summed over a mesh of 29,791 wavevectors, except in the three lowest branches, which our own script summed over 6,000 distinct ones that crowd towards Γ. There the three- and four-phonon rates are interpolated, with the three-phonon ones near Γ calculated on meshes two and four times as fine. For longer waves than were calculated, both are taken to fall as the square of the frequency. What the full solution of the Boltzmann equation adds to the relaxation times' result was taken from a mesh of 9,261 wavevectors, and the tunnelling between branches was added."], "known_error": "This method missed our pass mark against measurements at 300 K. For 11 impurities that give few free carriers, r²SCAN's added thermal resistivity is typically off by a factor of 1.6, either way, where the mark was 1.5. The worst three are off by 2.5 to 3, and the conductivity itself typically by 22%. Of 21 pairs of their samples that differ clearly, 15 are in the right order. A twelfth impurity gave no result. It's much worse for dopants that give free carriers. For five in Si, 3C-SiC and GaN, the measured added resistivity is typically four times r²SCAN's, and can be far more, probably because the carriers' own scattering is left out. So these values aren't those of a crystal with that many free carriers. The change in the force constants is cut off beyond the nearest atoms, in every method alike. Against r²SCAN's own forces for a frozen sound wave, on ten dopants, that put the bonds' part of the scattering off by about 10% in the middle of the acoustic band, and by a typical factor of 1.5 (2.7 at worst) at the lowest frequencies tested, either way. Against published calculations of 12 defects, r²SCAN's added resistivity is within 40% for nine. For three shallow dopants it's about two to four times smaller than theirs, which we haven't explained."}, "results": {"r²SCAN": {"mean_conductivity_at_300_K_without_free_carriers_W_per_m_K": {"pure": 103, "1e17 per cm³": 103, "1e18 per cm³": 103, "1e19 per cm³": 101, "1e20 per cm³": 91.7, "1e21 per cm³": 57.5}, "defects_per_cm3_that_lower_it_by": {"a tenth": 9.1e+19, "half": "over 1e21"}, "with_1e20_defects_per_cm3": {"fall_at_300_K_percent": 11, "added_thermal_resistivity_at_300_K_m_K_per_kW": 1.2, "conductivity_at_300_K_with_part_of_the_scattering_W_per_m_K": {"the change of mass alone": 102, "the change of the bonds alone": 88.2}, "other_conductivities_W_per_m_K": {"at 200 K": {"pure": 173, "with_defects": 147}, "at 400 K": {"pure": 71.1, "with_defects": 65.4}, "at 600 K": {"pure": 42.1, "with_defects": 40.0}, "with boundaries that limit free paths to 20 nm, at 300 K": {"pure": 8.03, "with_defects": 7.71}, "with boundaries that limit free paths to 100 nm, at 300 K": {"pure": 22.3, "with_defects": 20.6}, "with boundaries that limit free paths to 1000 nm, at 300 K": {"pure": 58.9, "with_defects": 52.5}}, "below_which_half_of_the_heat_is_carried_by_relaxation_times_at_300_K": {"frequency_THz": {"pure": 2.1}, "free_path_nm": {"pure": 770}}, "mean_scattering_rates_of_phonons_at_300_K_per_ns": {"0.5 THz": {"by_the_defects": 0.001, "by_their_mass_alone": 3.6e-05, "by_their_bonds_alone": 0.001, "in_the_pure_crystal": 0.77}, "1 THz": {"by_the_defects": 0.017, "by_their_mass_alone": 0.00064, "by_their_bonds_alone": 0.017, "in_the_pure_crystal": 5.0}, "1.5 THz": {"by_the_defects": 0.097, "by_their_mass_alone": 0.004, "by_their_bonds_alone": 0.11, "in_the_pure_crystal": 3.6}, "2 THz": {"by_the_defects": 0.5, "by_their_mass_alone": 0.019, "by_their_bonds_alone": 0.63, "in_the_pure_crystal": 3.9}, "3 THz": {"by_the_defects": 7.9, "by_their_mass_alone": 0.32, "by_their_bonds_alone": 12, "in_the_pure_crystal": 28}, "4 THz": {"by_the_defects": 12, "by_their_mass_alone": 0.45, "by_their_bonds_alone": 15, "in_the_pure_crystal": 160}}}, "lowest_resonance": "none up to 4.2 THz, below which over 90% of the pure crystal's heat is carried", "the_guest's_neighbours": [{"to": "4 P", "distance_Å": 2.35, "stretching_constant_eV_per_Å2": 4.9}], "Ga's_neighbours_in_the_pure_crystal": [{"to": "4 P", "distance_Å": 2.37, "stretching_constant_eV_per_Å2": 6.4}], "principal_stiffnesses_against_moving_that_atom_alone_eV_per_Å2": {"Zn": [7.8, 7.8, 7.8], "Ga in the pure crystal": [10.9, 10.9, 10.9]}}, "HSE06": {"mean_conductivity_at_300_K_without_free_carriers_W_per_m_K": {"pure": 113, "1e17 per cm³": 113, "1e18 per cm³": 113, "1e19 per cm³": 111, "1e20 per cm³": 95.3, "1e21 per cm³": 54.7}, "defects_per_cm3_that_lower_it_by": {"a tenth": 5.6e+19, "half": 9.1e+20}, "with_1e20_defects_per_cm3": {"fall_at_300_K_percent": 16, "added_thermal_resistivity_at_300_K_m_K_per_kW": 1.6, "conductivity_at_300_K_with_part_of_the_scattering_W_per_m_K": {"the change of mass alone": 112, "the change of the bonds alone": 91.1}, "other_conductivities_W_per_m_K": {"at 200 K": {"pure": 189, "with_defects": 150}, "at 400 K": {"pure": 78.3, "with_defects": 68.9}, "at 600 K": {"pure": 46.7, "with_defects": 43.1}, "with boundaries that limit free paths to 20 nm, at 300 K": {"pure": 8.41, "with_defects": 7.92}, "with boundaries that limit free paths to 100 nm, at 300 K": {"pure": 23.6, "with_defects": 20.9}, "with boundaries that limit free paths to 1000 nm, at 300 K": {"pure": 63.2, "with_defects": 53.2}}, "below_which_half_of_the_heat_is_carried_by_relaxation_times_at_300_K": {"frequency_THz": {"pure": 2.1}, "free_path_nm": {"pure": 840}}, "mean_scattering_rates_of_phonons_at_300_K_per_ns": {"0.5 THz": {"by_the_defects": 0.0014, "by_their_mass_alone": 3.5e-05, "by_their_bonds_alone": 0.0013, "in_the_pure_crystal": 0.75}, "1 THz": {"by_the_defects": 0.022, "by_their_mass_alone": 0.00062, "by_their_bonds_alone": 0.023, "in_the_pure_crystal": 4.4}, "1.5 THz": {"by_the_defects": 0.13, "by_their_mass_alone": 0.0039, "by_their_bonds_alone": 0.14, "in_the_pure_crystal": 3.4}, "2 THz": {"by_the_defects": 0.68, "by_their_mass_alone": 0.018, "by_their_bonds_alone": 0.85, "in_the_pure_crystal": 3.5}, "3 THz": {"by_the_defects": 13, "by_their_mass_alone": 0.31, "by_their_bonds_alone": 19, "in_the_pure_crystal": 24}, "4 THz": {"by_the_defects": 15, "by_their_mass_alone": 0.45, "by_their_bonds_alone": 18, "in_the_pure_crystal": 120}}}, "lowest_resonance": "none up to 4.2 THz, below which over 90% of the pure crystal's heat is carried", "the_guest's_neighbours": [{"to": "4 P", "distance_Å": 2.36, "stretching_constant_eV_per_Å2": 5.0}], "Ga's_neighbours_in_the_pure_crystal": [{"to": "4 P", "distance_Å": 2.37, "stretching_constant_eV_per_Å2": 6.7}], "principal_stiffnesses_against_moving_that_atom_alone_eV_per_Å2": {"Zn": [7.8, 7.8, 7.8], "Ga in the pure crystal": [11.3, 11.3, 11.3]}}, "PBEsol": {"mean_conductivity_at_300_K_without_free_carriers_W_per_m_K": {"pure": 98.3, "1e17 per cm³": 98.3, "1e18 per cm³": 98.2, "1e19 per cm³": 97.0, "1e20 per cm³": 87.8, "1e21 per cm³": 55.6}, "defects_per_cm3_that_lower_it_by": {"a tenth": 9.2e+19, "half": "over 1e21"}, "with_1e20_defects_per_cm3": {"fall_at_300_K_percent": 11, "added_thermal_resistivity_at_300_K_m_K_per_kW": 1.2, "conductivity_at_300_K_with_part_of_the_scattering_W_per_m_K": {"the change of mass alone": 97.6, "the change of the bonds alone": 84.6}, "other_conductivities_W_per_m_K": {"at 200 K": {"pure": 168, "with_defects": 142}, "at 400 K": {"pure": 66.4, "with_defects": 61.3}, "at 600 K": {"pure": 38.3, "with_defects": 36.6}, "with boundaries that limit free paths to 20 nm, at 300 K": {"pure": 8.13, "with_defects": 7.79}, "with boundaries that limit free paths to 100 nm, at 300 K": {"pure": 22.0, "with_defects": 20.3}, "with boundaries that limit free paths to 1000 nm, at 300 K": {"pure": 56.3, "with_defects": 50.3}}, "below_which_half_of_the_heat_is_carried_by_relaxation_times_at_300_K": {"frequency_THz": {"pure": 2.0}, "free_path_nm": {"pure": 760}}, "mean_scattering_rates_of_phonons_at_300_K_per_ns": {"0.5 THz": {"by_the_defects": 0.0012, "by_their_mass_alone": 4.3e-05, "by_their_bonds_alone": 0.0012, "in_the_pure_crystal": 0.88}, "1 THz": {"by_the_defects": 0.02, "by_their_mass_alone": 0.0008, "by_their_bonds_alone": 0.021, "in_the_pure_crystal": 3.4}, "1.5 THz": {"by_the_defects": 0.13, "by_their_mass_alone": 0.0054, "by_their_bonds_alone": 0.15, "in_the_pure_crystal": 3.5}, "2 THz": {"by_the_defects": 0.85, "by_their_mass_alone": 0.029, "by_their_bonds_alone": 1.1, "in_the_pure_crystal": 5.6}, "3 THz": {"by_the_defects": 8.4, "by_their_mass_alone": 0.46, "by_their_bonds_alone": 12, "in_the_pure_crystal": 32}, "4 THz": {"by_the_defects": 15, "by_their_mass_alone": 0.54, "by_their_bonds_alone": 17, "in_the_pure_crystal": 110}}}, "lowest_resonance": "none up to 4 THz, below which over 90% of the pure crystal's heat is carried", "the_guest's_neighbours": [{"to": "4 P", "distance_Å": 2.34, "stretching_constant_eV_per_Å2": 5.1}], "Ga's_neighbours_in_the_pure_crystal": [{"to": "4 P", "distance_Å": 2.37, "stretching_constant_eV_per_Å2": 6.5}], "principal_stiffnesses_against_moving_that_atom_alone_eV_per_Å2": {"Zn": [7.8, 7.8, 7.8], "Ga in the pure crystal": [10.6, 10.6, 10.6]}}}, "agreement": "At 300 K, 1e20 of these defects per cm³ lower the mean conductivity by 11% in r²SCAN, 16% in HSE06 and 11% in PBEsol. So the methods roughly agree on the added resistivity, whose largest value is 1.40 times the smallest. Beside that of the Ga that it replaces, the guest's mean stiffness is 29% lower in r²SCAN, 31% lower in HSE06 and 27% lower in PBEsol. In every method the change of the bonds alone scatters more than that of mass. None of them has a resonance in the range that was searched.", "structure": {"host": {"cell_in_Å": {"r²SCAN": {"a": 5.467}, "HSE06": {"a": 5.463}, "PBEsol": {"a": 5.474}}, "sites_in_r²SCAN": [["Ga", "4a", 0.0, 0.0, 0.0], ["P", "4c", 0.25, 0.25, 0.25]], "starting_structure": "a measured one from the Crystallography Open Database"}, "the_guest's_place_in_r²SCAN_as_fractions_of_the_cell": [0.0, 0.0, 0.0], "nearby_atoms_in_r²SCAN_in_Å_from_the_guest_with_x_along_a_and_y_in_the_plane_of_a_and_b": [["Zn", 0.0, 0.0, 0.0], ["P", 1.36, 1.36, 1.36], ["P", -1.36, -1.36, 1.36], ["P", -1.36, 1.36, -1.36], ["P", 1.36, -1.36, -1.36], ["Ga", 2.72, 2.72, 0.03], ["Ga", -0.03, 2.72, -2.72], ["Ga", 2.72, -0.03, -2.72], ["Ga", -2.72, -2.72, 0.03], ["Ga", -2.72, 0.03, -2.72], ["Ga", 2.72, 0.03, 2.72], ["Ga", -0.03, -2.72, 2.72], ["Ga", 2.72, -2.72, -0.03], ["Ga", 0.03, -2.72, -2.72], ["Ga", -2.72, 2.72, -0.03], ["Ga", -2.72, -0.03, 2.72], ["Ga", 0.03, 2.72, 2.72]]}, "notes": {"on all the methods": ["These values are for this defect alone, spread at random, with no clusters or precipitates. The higher concentrations may be far more than the crystal can dissolve.", "A charged defect comes with free carriers or with other defects that balance its charge, and their own scattering is left out, as is any heat that carriers conduct. For a shallow dopant, the free carriers can scatter more than the dopant does.", "The charge's pull on the ions is included only within the supercell. In 16 tests in r²SCAN, carrying it on to 11 Å by Coulomb's law typically raised the added resistivity by about 10% (from −4 to +21%), so it's probably a little low here, unless other charges screen that pull. The rates at the lowest frequencies typically rose by half, and at most nearly threefold, while some others fell. In 56 more tests it moved the lowest resonance by over 10% in about a tenth, and at most by a factor of two.", "Spin–orbit coupling is left out.", "In r²SCAN, the added resistivity at 1e20 per cm³ changes by under 0.1% without the finest mesh of wavevectors, by relaxation times, and by 13% if the second neighbours' own force constants come from the strain alone.", "The pure crystal's own force constants and scattering rates were calculated once beforehand, in 113 core-hours, which the runs below leave out.", "VASP prints its BRMIX warning once in a charged cell's first, rough run, since that starts from neutral atoms' density. That one is harmless."]}, "run_times": ["r²SCAN relaxation in VASP, 2 runs (64 to 216 atoms): 495 to 1,232 s each on 32 vCPUs (Intel Xeon).", "r²SCAN relaxation in VASP (64 atoms): 299 s on 16 vCPUs (AMD EPYC).", "r²SCAN force constants in VASP (64 atoms): 934 s on 16 vCPUs (Intel Xeon).", "the change in the force constants, and the supercell's stability, 4 runs: 1 to 2 s each on 4 vCPUs (AMD EPYC, Intel Xeon).", "r²SCAN force constants in VASP, 2 runs (216 atoms): 1,261 to 2,436 s each on 32 vCPUs (AMD EPYC, Intel Xeon).", "the T-matrix, and the Boltzmann equation in phono3py, 3 runs: 297 to 402 s each on 16 vCPUs (AMD EPYC, Intel Xeon).", "the scattering's phase shifts, for any resonances, 3 runs: 102 to 122 s each on 16 vCPUs (Intel Xeon).", "HSE06 relaxation in VASP (64 atoms): 319 s on 16 vCPUs (AMD EPYC).", "HSE06 force constants in VASP (64 atoms): 1,688 s on 16 vCPUs (Intel Xeon).", "PBEsol relaxation in VASP (64 atoms): 61 s on 16 vCPUs (AMD EPYC).", "PBEsol force constants in VASP (64 atoms): 292 s on 16 vCPUs (AMD EPYC)."]}